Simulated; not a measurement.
{"formula": "Tm3Ir", "space_group": "Pnma", "property": "relaxed structure and formation energy", "method": {"name": "r²SCAN", "program": "our DFT code", "known_error": "On compounds of trivalent lanthanides with 4f in the core in our tests, it missed measured volumes by 1.5% and five formation enthalpies by 0.1 eV per atom on average. Its competing phases and elements may have used one too. Put on one zero, their energies agreed within 0.13 meV per atom in nine of ten, but about one magnetic run in fifty ended in another state."}, "notes": ["A learned potential took the relaxation's first steps, and DFT finished it. No distortion of lower symmetry was looked for, except any that an order of spins or orbitals brings, so the crystal may be unstable against one.", "The values with spin–orbit coupling rest on a further run, with no atom moved. All the others leave it out. The coupling's change in the states at the Fermi level is from a coarse mesh of k-points, which in our tests left it up to 0.06 per eV per atom off.", "The hull is built from a list of measured and predicted phases of these elements, in the same method. Most of those were relaxed by a learned potential and then loosely by DFT, which in a few left the potential's cell as it was.", "The states at the Fermi level are averaged over about 0.1 eV.", "A label such as Tm1 counts that element's sites, in the structure's order.", "Our list of phases has no other structure of this formula, so none was compared.", "Tm is calculated as trivalent, with its 4f electrons held in the core, so their moment and levels are left out. Its PAW file is pslibrary's, regenerated with an added f projector that was set by agreement with VASP.", "Its values with spin–orbit coupling are our DFT code's without it, plus the changes that VASP finds in r²SCAN, since our DFT code can't add it with our PAW files that hold 4f electrons in the core."], "structure": {"cell": {"a": 7.11, "b": 8.924, "c": 6.347}, "sites": [["Tm", "4c", 0.0357, 0.25, 0.1208], ["Tm", "8d", 0.1754, 0.061, 0.6777], ["Ir", "4c", 0.3889, 0.25, 0.9664]], "relaxed_in": "r²SCAN", "before_relaxation": {"source": "a calculated one from the Materials Project", "space_group": "Pnma", "cell": {"a": 7.124, "b": 8.94, "c": 6.348}, "sites": [["Tm", "4c", 0.0354, 0.25, 0.1221], ["Tm", "8d", 0.1758, 0.0613, 0.6779], ["Ir", "4c", 0.3882, 0.25, 0.9662]]}}, "values": {"formation_energy_eV_per_atom": -0.689, "energy_above_hull_meV_per_atom": 0, "band_gap_eV": 0.0, "states_at_fermi_level_per_eV_per_atom": null, "unenhanced_sommerfeld_coefficient_mJ_per_K2_per_mol_of_atoms": null, "density_g_per_cm3": 11.53, "volume_Å3_per_atom": 25.17, "magnetic_order_without_4f_moments": null, "formation_energy_with_spin_orbit_eV_per_atom": -0.697, "band_gap_with_spin_orbit_eV": 0.0, "states_at_fermi_level_with_spin_orbit_per_eV_per_atom": null, "dimensions_of_bonding": 3, "is_polar": false, "nearest_neighbours_Å": {"Tm–Ir": 2.7}, "neighbours": {"Tm1": "2 Ir at 2.70 and 2.82 Å (133° apart) and 8 Tm at 3.40 to 3.60 Å", "Tm2": "3 Ir (1 at 2.80, 1 at 2.92 and 1 at 3.12 Å) and 10 Tm at 3.37 to 3.67 Å", "Ir": "8 Tm at 2.70 to 3.12 Å"}, "lowest_mixture_of_other_formulas": [{"formula": "Tm5Ir2", "space_group": "C2/c", "share_of_atoms": 0.875, "formation_energy_eV_per_atom": -0.785, "structure_is_from": "the Materials Project"}, {"formula": "Tm", "share_of_atoms": 0.125}], "energy_above_that_mixture_meV_per_atom": -2}, "notes_on_the_results": {"notes": ["The formation energy is relative to hcp Tm (with weak ferromagnetic 5d moments in r²SCAN; another order or stacking of that metal may lie slightly lower) and fcc Ir.", "The relaxed crystal is itself among the listed phases, one from the Materials Project, and the Materials Project or the COD lists a sample in its space group.", "Formation energies here have false steps from one lanthanide to the next. The energy above the hull mostly cancels these steps. These calculations overstate the lanthanides' contraction. In our r²SCAN tests against measured cells, insulators' volumes were typically 2% too large with Pr or Nd and 1 to 2% too small with Dy to Tm, against 0.5% too large with Y, La or Lu.", "No lower state came from starting with parallel or opposed spins.", "Its lanthanide's own metal may have a lower magnetic order or stacking than we have counted, which could raise the energy above the hull slightly.", "In r²SCAN the crystal came out without moments, but a metal with much Tm can have a lower state with weak 5d moments, as the element has. Its formation energy, and any height above the hull, would then be slightly too high."]}, "run_times": {"relaxation_and_ground_state": ["Our DFT code, r²SCAN single point, 2 runs (16 atoms): 16 s (90 k-points, light settings) and 33 s (24 k-points, spin-polarised) on 4 vCPUs (AMD EPYC).", "Our DFT code, r²SCAN single point, 10 runs (16 atoms): from 13 s to 38 s (both of those: 90 k-points, spin-polarised, light settings) on 16 vCPUs (AMD EPYC), summing to 3.7 min.", "Our DFT code, r²SCAN relaxation (16 atoms, 96 k-points, 6 steps): 23 s on 16 vCPUs (AMD EPYC).", "Our DFT code, r²SCAN single point with band energies (16 atoms, 120 k-points, bands at 135 k-points): 36 s on 16 vCPUs (AMD EPYC)."]}}